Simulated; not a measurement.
{"material": "amorphous Al₆₇Si₂₁Ca₁₂ oxynitride with 24% N", "family": "silicate glasses and oxynitrides", "design": {"base": "Al", "second": "Ca", "second_percent": 12, "third": "Si", "third_percent": 21, "fourth": null, "fourth_percent": 0, "nitrogen": 24}, "nominal_atomic_percent": {"Al": 28.16, "Ca": 5.04, "N": 13.91, "O": 44.06, "Si": 8.83}, "method": "The learned potential PET-MAD-S 1.6 cooled 6 melts of about 99 atoms (starting temperature 3800 to 4300 K) at 83 to 95 K/ps, with its pressure corrected to DFT's, to 45% of their starting temperature, and then to 300 K in a few ps. r²SCAN+rVV10 then relaxed each glass's atoms and volume at 0 K. Springs kept the hot anions from pairing. So fast a quench leaves more disorder than a real glass has, and the composition may really crystallise or unmix. VASP then calculated the cells in r²SCAN+rVV10 at one k-point, without spin. A cell counts as relaxed if no force is over 0.15 eV/Å. A learned potential proposes how the ions follow a strain or a field, and directions in which it slides are pinned. That can leave one cell's modulus a fifth too high. The moduli are Voigt's averages, an upper bound. Neighbours are counted within 1.32 times the cation's usual distance to its three nearest anions, and their means are over the cations. The mean bond length averages each kind of bond's median. The formation energy is from the elements' crystals and molecules, whose runs had their own cutoff and k-meshes, with no correction. The electrons' responses are plain r²SCAN's. The spectrum is of independent electrons on a finer mesh, with the empty bands raised by HSE06's shift. Tauc's line is fitted where α is 30,000 to 200,000 per cm, and no gap is given where it ends well below the cells' lowest transitions. The index is at 633 nm, from ε∞ in a finite field, with that spectrum's dispersion.", "check_against_measurements": {"summary": "Against measurements on dense films and bulk glasses of oxides and oxynitrides, this method's mean error, and its root-mean-square error in a change, were: density 1% low and 5% (45 cases); Young's modulus 18% low and 21% (29 cases); index 1% high and 3% (34 cases); dielectric constant κ 3% low and 37% (76 cases); Tauc gap 13% low and 23% (31 cases, and 1 with no value). Over amorphous materials of all sorts, they were 1% high and 2% for 50 bond lengths, and 1% high and 13% for 53 coordination numbers. No formation energy or thermal conductivity was compared.", "properties": {"density": {"bar": "met", "least_change_taken_as_resolved": "12%"}, "Young's modulus": {"bar": "missed, with an error in a change of 21% (23% among films), against a bar of 11% and 64% for predicting no change", "least_change_taken_as_resolved": "26%"}, "refractive index": {"bar": "missed, with an error in a change of 4.1% among films, against a bar of 3.5% and 19% for predicting no change", "least_change_taken_as_resolved": "7%"}, "dielectric constant κ": {"bar": "missed, with an error in a change of 37% (45% among films), against a bar of 15% and 90% for predicting no change", "least_change_taken_as_resolved": "57%"}, "Tauc gap": {"bar": "missed, with an error in a change of 23%, against a bar of 9% and 39% for predicting no change", "least_change_taken_as_resolved": "26%"}, "mean bond length": {"bar": "missed, with an error in a change of 2.7% among films, against a bar of 2% and 22% for predicting no change", "least_change_taken_as_resolved": "4%"}, "mean coordination number": {"bar": "missed, with an error in a change of 13% (15% among films), against a bar of 10% and 69% for predicting no change", "least_change_taken_as_resolved": "17%"}}}, "density_g_per_cm3": {"mean": 3.002, "standard_error": 0.031, "cells": 6}, "youngs_modulus_gpa": {"mean": 142.314, "standard_error": 4.909, "cells": 6}, "refractive_index": {"mean": 1.751, "standard_error": 0.009, "cells": 4}, "static_dielectric_constant": {"mean": 9.031, "standard_error": 0.568, "cells": 4}, "tauc_gap_ev": {"mean": 5.181, "standard_error": 0.109, "cells": 4}, "mean_coordination": {"mean": 4.536, "standard_error": 0.057, "cells": 6}, "mean_bond_length_angstrom": {"mean": 1.905, "standard_error": 0.009, "cells": 6}, "formation_energy_ev_per_atom": {"mean": -2.694, "standard_error": 0.005, "cells": 6}, "reuss_lower_bound_on_youngs_modulus_gpa": 132.244, "neighbours": {"Al": {"N": {"number": 1.246, "median_distance_angstrom": 1.884}, "O": {"number": 3.096, "median_distance_angstrom": 1.803}}, "Ca": {"N": {"number": 1.0, "median_distance_angstrom": 2.638}, "O": {"number": 5.533, "median_distance_angstrom": 2.416}}, "N": {"Al": {"number": 2.506, "median_distance_angstrom": 1.884}, "Ca": {"number": 0.361, "median_distance_angstrom": 2.638}, "Si": {"number": 0.928, "median_distance_angstrom": 1.714}}, "O": {"Al": {"number": 1.973, "median_distance_angstrom": 1.803}, "Ca": {"number": 0.634, "median_distance_angstrom": 2.416}, "Si": {"number": 0.519, "median_distance_angstrom": 1.645}}, "Si": {"N": {"number": 1.453, "median_distance_angstrom": 1.714}, "O": {"number": 2.566, "median_distance_angstrom": 1.645}}}, "spectrum": {"note": "Near and below the gap it includes the defect states that so fast a quench leaves.", "photon_energy_ev": [4.2, 4.7, 5.2, 5.7, 6.2, 6.7, 7.2, 7.7, 8.2], "epsilon_2": [0.001, 0.018, 0.044, 0.147, 0.299, 0.529, 0.878, 1.309, 1.698]}, "notes_on_the_results": {"remarks": ["HSE06's highest filled and lowest empty levels at Γ, which may be a defect's, lie 4.31, 3.96, 4.75, 4.35 eV apart in the cells. It puts the six levels on each side of the gap 1.02 eV further apart, on average, than r²SCAN does.", "Tauc's line is fitted to the cells' mean r²SCAN spectrum of independent electrons, raised by that much, where α is 30,000 to 200,000 cm⁻¹. α first reaches 10,000 cm⁻¹ at 5.35 eV and 100,000 cm⁻¹ at 6.90 eV.", "The cells' own indices are 1.739, 1.774, 1.752, 1.737, and those cells' mean density is 2.980 g/cm³."]}, "run_times": ["melt and quench on the learned potential PET-MAD-S 1.6 (with VASP's single points, to correct its pressure), 6 runs (95 to 100 atoms): 6,414 to 9,027 s each on 4 vCPUs (AMD EPYC).", "r²SCAN+rVV10 relaxation in VASP, 6 runs (95 to 100 atoms): 186 to 1,218 s each on 16 vCPUs (AMD EPYC, Intel Xeon).", "r²SCAN response to a field in VASP, 4 runs (100 atoms): 798 to 1,805 s each on 16 vCPUs (AMD EPYC, Intel Xeon).", "r²SCAN+rVV10 force constants in VASP, 4 runs (100 atoms): 561 to 1,058 s each on 16 vCPUs (AMD EPYC).", "r²SCAN+rVV10 elastic constants in VASP, 6 runs (95 to 100 atoms): 649 to 1,163 s each on 16 vCPUs (AMD EPYC, Intel Xeon).", "HSE06 levels in VASP, 4 runs (100 atoms): 93 to 174 s each on 16 vCPUs (AMD EPYC, Intel Xeon).", "r²SCAN optical spectrum in VASP, 4 runs (100 atoms): 603 to 1,167 s each on 16 vCPUs (AMD EPYC, Intel Xeon)."]}